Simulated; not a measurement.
{"material": "amorphous SiO₂/largely crystalline HfO₂ with an oxide layer of 75% Nb and 25% Li", "family": "dipole layers between amorphous silica and largely crystalline hafnia", "design": {"dopant": "Li", "codopant": "Nb", "share": 75}, "added_cations_1e14_per_cm2": {"Li": 1.81, "Nb": 5.44}, "method": "Learned potentials made this structure. NEP89 quenched the two films, and PET-MAD relaxed them, and then, with every mass set to 25 u, melted the middle of the stack at 5000 K, held it at 3200 K for 4.5 ps, cooled it to 1400 K in 9 ps and then to 100 K, and relaxed it. r²SCAN at 500 eV (PAW, Γ point, dipole correction) then relaxed it for up to 12 steps, towards 0.12 eV/Å. Atoms tagged 0 stayed where the potentials put them, and those tagged 2 moved as one body. The undoped stacks' and crystalline oxides' values were calculated beforehand in the DFT code, with the same PAW files. A threshold shift is the vacuum step of a blank, which is the same stack with a layer of HfO₂, less this stack's.", "check_against_measurements": "This method missed its check: for six elements, differences between mean shifts were 0.32 V off, where 0.25 was allowed and predicting no change gives 0.44. That supports a large change's direction, and not its size. The other quantities are unchecked. No measured shift was compared for Li. No measured shift was compared for Nb.", "limits": "There is no silicon channel, gate metal or fixed charge, and the layer was put at the interface by hand. The potentials have no explicit long-range electrostatics. PET-MAD's energies favour large dipoles more than r²SCAN's do, so it probably exaggerates differences between layers. The slab's free faces can set its gap. The melt's height is fixed by an assumed volume for each oxide, which the added thickness mostly repeats.", "note": "This is one small glass. Its step scatters from glass to glass by 0.6 to 1.2 V, depending on the layer, so only the mean of many is a prediction. A state's shares are as the DFT code divides it among the atoms, and another division would give other shares.", "zero_of_the_shifts": "The blank only adds HfO₂ to HfO₂, which should shift nothing, yet its vacuum step lies 0.26 ± 0.05 V from that of the stack with no layer, for an unknown cause. So the zero of these shifts is unsure by about that much, and those from the blank were mostly more negative than the measured ones.", "threshold_shift_of_all_cells_V": {"mean": -0.38, "standard_error": 0.066, "cells": 128, "mean_from_the_stack_with_no_layer": -0.116}, "r2SCAN": {"vacuum_step_hafnia_less_silica_eV": -1.18, "slab_gap_eV": 3.401, "highest_filled_state_shares": {"O": 0.95, "Si": 0.0, "Hf": 0.05, "Nb": 0.0, "Li": 0.0}, "lowest_empty_state_shares": {"O": 0.31, "Si": 0.0, "Hf": 0.04, "Nb": 0.64, "Li": 0.0}, "threshold_shift_V": -0.446, "largest_force_left_eV_per_angstrom": 0.053, "dopants": {"Li": {"effective_coordination_number": 3.11, "oxygen_bond_angstrom": 1.929, "share_of_its_oxygens_on_Si": 0.57, "share_of_its_oxygens_on_Hf": 0.43}, "Nb": {"effective_coordination_number": 4.9, "oxygen_bond_angstrom": 1.934, "share_of_its_oxygens_on_Si": 0.19, "share_of_its_oxygens_on_Hf": 0.63}}, "Si_O_Si_bridges": 44, "oxygens_on_one_Si": 8, "O_O_bonds": 0}, "structure_from_the_learned_potentials": {"cell_angstrom": [10.5, 10.5, 29.0], "elements": "O Si O O O O O O O O O O O Si Si Si O O Si Si O O O O Si Si O Si Si O Si O Si O O O O Si O Si Si O O O Si O O O O O Si O O O O O O O Si O Si O Si O O Si Si Si Si O O O O Hf O O O Hf O O O Hf O O Hf O O Hf Hf O O Hf O O O O Hf O O O O Hf Hf O Hf O Hf Hf O Hf O O O Hf O O Hf O O Hf O O O Hf Hf O Hf O O O O Hf Hf O O Hf O O O O O Hf O O Nb Nb O O O O Li Nb O O O Nb O O O Nb O O Nb O O O Li O", "tags": "100110001110111100110010000011100110110001111101011010011110000111001100121121222111221122211111122121222221211212221121221121112212211221112221111111111111111111111111", "positions_angstrom": [[6.811, 0.48, 12.057], [8.002, 7.991, 6.037], [7.133, 3.147, 7.408], [7.876, 6.554, 9.419], [1.236, 5.6, 10.614], [8.863, 3.274, 5.5], [6.727, 7.056, 5.65], [1.797, 2.548, 8.487], [9.864, 6.868, 12.039], [4.289, 6.663, 13.871], [3.523, 6.704, 11.196], [3.029, 1.208, 6.573], [2.378, 2.888, 13.07], [5.388, 10.151, 12.011], [9.735, 2.778, 11.9], [5.265, 5.34, 14.072], [7.755, 9.486, 5.376], [6.931, 1.698, 5.151], [4.979, 4.187, 11.154], [3.878, 7.598, 12.548], [6.109, 5.636, 7.783], [7.339, 0.576, 7.512], [10.404, 2.533, 10.456], [2.779, 5.827, 8.389], [5.842, 5.8, 6.196], [6.678, 1.872, 8.278], [9.803, 2.257, 7.956], [6.895, 0.259, 5.953], [4.403, 9.021, 9.507], [1.456, 5.839, 13.328], [0.489, 5.662, 12.065], [10.271, 7.116, 8.168], [10.006, 3.238, 6.638], [0.761, 9.011, 11.347], [7.346, 1.783, 9.72], [5.298, 10.439, 5.955], [5.958, 5.224, 10.381], [6.934, 1.905, 11.269], [10.113, 4.796, 7.083], [2.876, 5.554, 6.789], [8.895, 7.682, 8.827], [8.096, 2.812, 11.94], [5.512, 2.667, 11.175], [5.116, 10.15, 10.414], [9.801, 8.449, 11.618], [10.17, 1.583, 12.883], [8.03, 8.326, 7.622], [3.55, 4.28, 10.402], [1.516, 6.285, 6.204], [2.847, 8.934, 10.004], [1.689, 9.986, 10.482], [4.183, 9.732, 8.121], [5.204, 8.548, 12.341], [0.881, 2.665, 5.988], [4.234, 6.1, 6.066], [9.08, 8.616, 10.157], [2.646, 8.363, 13.24], [2.258, 0.617, 11.469], [2.772, 5.674, 10.076], [3.01, 3.944, 6.596], [10.464, 6.344, 6.744], [6.355, 4.455, 5.381], [4.367, 0.51, 7.159], [10.068, 4.323, 12.334], [0.809, 0.286, 9.335], [6.284, 6.321, 9.236], [2.219, 2.569, 6.907], [7.271, 3.165, 5.795], [0.436, 1.869, 9.084], [5.308, 7.656, 9.361], [9.401, 7.14, 5.738], [5.075, 1.674, 8.061], [5.694, 8.092, 18.526], [9.144, 10.028, 23.421], [3.462, 1.659, 15.161], [7.262, 9.912, 16.522], [5.644, 8.564, 22.027], [9.462, 6.172, 19.571], [2.144, 0.787, 21.841], [2.145, 3.312, 22.029], [7.395, 0.821, 23.796], [3.78, 8.676, 17.965], [1.98, 8.676, 18.928], [8.871, 5.238, 17.776], [7.393, 7.446, 22.317], [3.892, 6.072, 23.788], [7.01, 3.401, 16.25], [1.967, 7.236, 14.815], [2.145, 10.029, 23.422], [3.895, 8.88, 23.848], [9.142, 0.782, 21.838], [5.534, 0.984, 19.747], [7.326, 1.942, 20.237], [0.495, 4.788, 19.81], [3.885, 7.262, 20.276], [9.156, 4.94, 15.258], [3.94, 4.884, 17.171], [3.894, 0.822, 23.792], [2.144, 8.562, 22.03], [2.174, 8.538, 16.44], [5.645, 6.038, 21.836], [2.07, 6.446, 19.635], [3.894, 2.197, 22.322], [9.144, 3.307, 22.032], [5.644, 4.781, 23.418], [7.391, 3.632, 23.847], [3.893, 7.448, 22.319], [1.698, 3.243, 19.008], [7.393, 8.88, 23.844], [0.202, 5.29, 16.545], [5.629, 1.473, 17.708], [0.396, 3.629, 23.847], [2.204, 0.955, 18.009], [5.645, 10.03, 23.421], [9.146, 8.559, 22.029], [0.392, 6.07, 23.797], [9.008, 0.786, 19.635], [3.528, 6.704, 17.872], [9.148, 6.031, 21.836], [1.949, 0.087, 19.774], [2.138, 6.036, 21.838], [3.895, 3.631, 23.847], [4.329, 9.969, 16.598], [7.496, 1.502, 16.646], [0.394, 7.442, 22.322], [0.568, 1.817, 20.128], [5.595, 6.356, 19.61], [0.164, 7.262, 15.614], [0.395, 8.878, 23.849], [7.394, 6.073, 23.788], [4.437, 0.481, 12.992], [2.144, 4.78, 23.42], [7.393, 2.194, 22.322], [0.324, 7.392, 20.327], [7.486, 6.826, 20.065], [0.395, 2.194, 22.321], [5.644, 3.314, 22.027], [0.704, 6.618, 18.014], [5.772, 5.123, 18.07], [4.031, 10.058, 19.49], [5.647, 0.788, 21.84], [9.144, 4.779, 23.421], [0.392, 0.819, 23.793], [3.381, 3.057, 17.566], [2.653, 1.17, 13.274], [0.434, 8.664, 17.369], [4.966, 4.538, 12.718], [7.146, 7.037, 16.615], [9.266, 9.299, 12.933], [8.865, 1.737, 17.932], [2.589, 4.344, 14.197], [3.781, 1.258, 16.87], [7.451, 10.017, 19.247], [3.056, 4.734, 19.296], [3.885, 2.027, 20.205], [7.4, 8.591, 17.741], [1.275, 0.247, 14.295], [10.168, 9.783, 16.074], [6.828, 5.563, 14.353], [9.885, 0.137, 14.2], [2.204, 5.47, 15.853], [0.783, 3.604, 17.35], [7.588, 5.166, 16.285], [0.033, 10.044, 18.94], [4.626, 4.577, 15.324], [8.55, 1.164, 14.946], [8.473, 5.115, 13.451], [9.159, 7.964, 18.152]]}, "structure_after_r2SCAN": {"cell_angstrom": [10.5, 10.5, 29.0], "elements": "O Si O O O O O O O O O O O Si Si Si O O Si Si O O O O Si Si O Si Si O Si O Si O O O O Si O Si Si O O O Si O O O O O Si O O O O O O O Si O Si O Si O O Si Si Si Si O O O O Hf O O O Hf O O O Hf O O Hf O O Hf Hf O O Hf O O O O Hf O O O O Hf Hf O Hf O Hf Hf O Hf O O O Hf O O Hf O O Hf O O O Hf Hf O Hf O O O O Hf Hf O O Hf O O O O O Hf O O Nb Nb O O O O Li Nb O O O Nb O O O Nb O O Nb O O O Li O", "tags": "100110001110111100110010000011100110110001111101011010011110000111001100121121222111221122211111122121222221211212221121221121112212211221112221111111111111111111111111", "positions_angstrom": [[6.809, 0.479, 12.077], [8.002, 7.991, 6.037], [7.133, 3.147, 7.408], [7.908, 6.511, 9.404], [1.216, 5.564, 10.477], [8.863, 3.274, 5.5], [6.727, 7.056, 5.65], [1.797, 2.548, 8.487], [9.804, 6.8, 11.928], [4.262, 6.749, 13.782], [3.508, 6.677, 11.128], [3.029, 1.208, 6.573], [2.362, 2.863, 12.9], [5.398, 10.154, 11.925], [9.798, 2.714, 11.883], [5.308, 5.492, 13.916], [7.755, 9.486, 5.376], [6.931, 1.698, 5.151], [4.95, 4.192, 11.174], [3.825, 7.644, 12.431], [6.109, 5.636, 7.783], [7.339, 0.576, 7.512], [10.418, 2.394, 10.437], [2.779, 5.827, 8.389], [5.842, 5.8, 6.196], [6.678, 1.872, 8.278], [9.803, 2.257, 7.956], [6.895, 0.259, 5.953], [4.492, 9.016, 9.48], [1.484, 5.844, 13.126], [0.478, 5.63, 11.916], [10.271, 7.116, 8.168], [10.006, 3.238, 6.638], [0.786, 8.793, 11.097], [7.324, 1.8, 9.727], [5.298, 10.439, 5.955], [5.952, 5.242, 10.433], [6.962, 1.903, 11.289], [10.113, 4.796, 7.083], [2.876, 5.554, 6.789], [8.895, 7.682, 8.827], [8.168, 2.735, 11.952], [5.563, 2.711, 11.257], [5.261, 10.161, 10.314], [9.81, 8.4, 11.533], [10.327, 1.592, 12.899], [8.03, 8.326, 7.622], [3.558, 4.248, 10.354], [1.516, 6.285, 6.204], [2.961, 8.931, 10.029], [1.689, 9.898, 10.367], [4.183, 9.732, 8.121], [5.174, 8.55, 12.219], [0.881, 2.665, 5.988], [4.234, 6.1, 6.066], [8.994, 8.64, 10.14], [2.586, 8.391, 13.12], [2.105, 0.542, 11.401], [2.773, 5.64, 10.034], [3.01, 3.944, 6.596], [10.464, 6.344, 6.744], [6.355, 4.455, 5.381], [4.367, 0.51, 7.159], [10.104, 4.287, 12.205], [0.845, 0.207, 9.195], [6.312, 6.295, 9.245], [2.219, 2.569, 6.907], [7.271, 3.165, 5.795], [0.45, 1.807, 9.044], [5.37, 7.647, 9.34], [9.401, 7.14, 5.738], [5.075, 1.674, 8.061], [5.604, 7.955, 18.3], [9.032, 9.849, 23.184], [3.625, 1.627, 14.929], [7.153, 9.79, 16.253], [5.531, 8.386, 21.79], [9.334, 6.002, 19.268], [2.031, 0.609, 21.604], [2.032, 3.134, 21.792], [7.282, 0.643, 23.56], [3.694, 8.542, 17.78], [1.879, 8.535, 18.748], [8.767, 5.174, 17.385], [7.281, 7.267, 22.08], [3.78, 5.893, 23.551], [7.052, 3.268, 15.992], [1.979, 7.18, 14.677], [2.032, 9.851, 23.185], [3.783, 8.701, 23.611], [9.03, 0.603, 21.601], [5.432, 0.866, 19.516], [7.221, 1.793, 20.001], [0.282, 4.579, 19.47], [3.758, 7.092, 20.045], [9.074, 4.896, 14.889], [3.868, 4.771, 17.016], [3.782, 0.643, 23.555], [2.032, 8.384, 21.793], [2.091, 8.446, 16.297], [5.532, 5.86, 21.599], [1.947, 6.272, 19.398], [3.781, 2.018, 22.084], [9.031, 3.129, 21.795], [5.532, 4.602, 23.18], [7.278, 3.453, 23.61], [3.78, 7.27, 22.082], [1.474, 3.06, 18.604], [7.28, 8.701, 23.607], [0.085, 5.184, 16.217], [5.525, 1.375, 17.478], [0.283, 3.45, 23.61], [2.088, 0.853, 17.791], [5.532, 9.852, 23.184], [9.033, 8.38, 21.792], [0.279, 5.891, 23.56], [8.891, 0.631, 19.414], [3.404, 6.573, 17.67], [9.035, 5.853, 21.599], [1.858, -0.027, 19.547], [2.026, 5.858, 21.601], [3.782, 3.452, 23.61], [4.218, 9.832, 16.384], [7.423, 1.371, 16.428], [0.281, 7.264, 22.085], [0.446, 1.658, 19.874], [5.518, 6.235, 19.438], [0.144, 7.142, 15.343], [0.282, 8.7, 23.612], [7.281, 5.894, 23.552], [4.346, 0.458, 12.798], [2.031, 4.602, 23.183], [7.28, 2.016, 22.086], [0.191, 7.194, 20.077], [7.41, 6.699, 19.843], [0.282, 2.015, 22.084], [5.531, 3.135, 21.79], [0.602, 6.479, 17.751], [5.6, 4.872, 18.086], [3.935, 9.933, 19.267], [5.534, 0.609, 21.603], [9.032, 4.601, 23.184], [0.279, 0.641, 23.556], [3.212, 2.938, 17.223], [2.573, 1.146, 13.155], [0.352, 8.522, 17.241], [4.74, 4.543, 12.744], [7.01, 6.909, 16.37], [9.39, 9.279, 12.842], [8.78, 1.594, 17.722], [2.517, 4.392, 13.831], [3.716, 1.136, 16.634], [7.352, 9.88, 18.981], [2.816, 4.538, 18.971], [3.795, 1.882, 19.965], [7.283, 8.46, 17.465], [1.341, 0.247, 14.364], [10.098, 9.654, 15.926], [6.893, 5.685, 13.886], [9.949, 0.084, 14.164], [2.236, 5.334, 15.592], [0.595, 3.437, 16.94], [7.463, 5.076, 15.869], [-0.07, 9.877, 18.739], [5.11, 4.921, 15.407], [8.549, 1.084, 14.78], [8.544, 5.389, 13.079], [9.042, 7.832, 17.9]]}, "run_times": ["melt and quench of 2 cells with the learned potential PET-MAD, 64 runs (168 atoms): 2,368 to 6,025 s each on 4 vCPUs (AMD EPYC, Intel Xeon).", "r²SCAN relaxation, 128 runs (168 atoms): 86 to 1,017 s each on 16 vCPUs (AMD EPYC, Intel Xeon).", "HSE06 single point, 4 runs (168 atoms): 381 to 480 s each on 16 vCPUs (AMD EPYC)."]}